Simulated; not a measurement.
{"formula": "K2PuNb3O12", "space_group": "R-3m", "property": "band gap", "method": {"name": "HSE06, without phonons or spin–orbit coupling", "program": "dft", "known_error": "We have no test on such magnets, and in our tests on four magnetic dioxides of actinides HSE06 missed the measured gap by 0.3 eV on average."}, "notes": ["Whether the gap is direct is judged in the zone of the magnetic cell, which is twice as large as the crystal's primitive cell and folds its bands.", "Spin–orbit coupling, which is left out, splits a partly filled f shell, and may change this gap markedly.", "The remaining notes are on the crystal's structure and ground state.", "A partly filled 5f shell has several states in r²SCAN, and a calculation can end in one that is up to 0.1 eV per atom above the lowest, with another gap and another ranking of the magnetic orders.", "r²SCAN puts the filled 5f levels of plutonium too high and the empty ones too low, so the real gap may be much wider than r²SCAN's, as it was by 1.5 to 2 eV in our tests of three dioxides.", "r²SCAN can choose the wrong magnetic order, or give one to a crystal that really has none."], "caution": "The crystal's structure or ground state is in some doubt; see the notes after the results.", "values": {"band_gap_eV": 2.48, "gap_type": "direct", "least_direct_gap_eV": 2.48, "band_gap_with_spin_orbit_eV": null}, "structure": {"cell": {"a": 7.367, "c": 18.692}, "sites": [["K", "6c", 0, 0, 0.3998], ["Pu", "3a", 0, 0, 0], ["Nb", "9d", 0.5, 0, 0.5], ["O", "18h", 0.1263, 0.8737, 0.1856], ["O", "18h", 0.1275, 0.8725, 0.9385]], "relaxed_in": "r²SCAN", "starting_structure": "a calculated one from the Alexandria database"}, "ground_state": {"method": "r²SCAN", "program": "dft", "energy_above_hull_meV_per_atom": 82, "band_gap_eV": 1.45, "band_gap_with_spin_orbit_eV": 1.31, "magnetic_order": "antiferromagnetic"}, "notes_on_the_results": {"notes": ["HSE06 with spin–orbit coupling isn't set up here for magnets. The change that the coupling makes in r²SCAN would leave a gap of 2.35 eV, but what it does to this partly filled shell there needn't hold in HSE06.", "The remaining notes are on the crystal's structure and ground state.", "The ground state's moments on plutonium are the spins alone, without the orbital moments that spin–orbit coupling brings. The real moments on plutonium, and their order, may be quite different, or they may vanish.", "The ground state's band edges weren't searched for again with spin–orbit coupling, so its gap with that may be too wide."]}, "run_times": {"this_property": ["HSE06 single point with band energies, 2 runs (36 atoms, 16 k-points, bands at 4 k-points, spin-polarised): 8.4 to 9.3 min each on 32 vCPUs (Intel Xeon).", "PBEsol+U single point, 2 runs (36 atoms, 4 k-points, spin-polarised): 17 to 19 s each on 4 vCPUs (Intel Xeon).", "PBEsol+U search for the lowest filling of the orbitals (36 atoms, 4 k-points, spin-polarised, light settings): 49 s on 4 vCPUs (Intel Xeon).", "Together these used 9.5 vCPU-hours."]}}